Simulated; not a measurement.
{"material": "amorphous Si₆₄Mg₂₄Al₁₂ oxide", "family": "silicate, aluminate and oxynitride glasses", "design": {"Al": 12, "Mg": 24, "Sr": 0, "La": 0, "Y": 0, "Sc": 0, "Ta": 0, "Ti": 0, "nitrogen": 0}, "nominal_atomic_percent": {"Si": 23.7, "Mg": 8.89, "Al": 4.44, "O": 62.96}, "method": "A learned potential (a NEP fitted to r²SCAN) cooled 16 melts of about 401 atoms from 3936 K at 7 K/ps in LAMMPS. Anions were kept from pairing in the melts, and any percentage of N in the name is of the anions. The densities and neighbours are the potential's, at 300 K, over the 16 that stayed amorphous. The mean coordination counts the anions around a cation, which lie within 2.4 Å of Al, 2.7 Å of Mg and 2.1 Å of Si. The neighbours are counted in the same way. The rest are means over small cells, which the potential quenched faster. r²SCAN in the DFT code relaxed the atoms without spin, in a cell whose volume the potential had set, and HSE06 was run on the result. A gap lies between a cell's highest filled and lowest empty levels at Γ, so tail and defect states count. The formation energy is from the elements' crystals and O₂ and N₂ molecules, with no correction. The quench is many orders of magnitude faster than any real melt's, and the glass has no hydrogen or pores, so a deposited film may be denser or lighter. This composition may crystallise or unmix when it is really melted.", "check_against_measurements": {"summary": "This method's density was compared with 56 measurements on bulk silicate, aluminate and oxynitride glasses, of which 23 were new after the potential's last refit. It was 4% low on average and 11% low at worst, in the only glass with Ta, and a change between two glasses was off by 3.7% (root mean square). Only one glass had Ti, and every one with nitrogen also had Mg, Sr, Sc, Y or La. The number density is the same quantity over the known mean mass, so it has the same errors. No deposited film was compared, and nor was any gap, formation energy or coordination number.", "properties": {"density": {"bar": "met", "least_change_taken_as_resolved": "8%"}, "number density": {"bar": "met", "least_change_taken_as_resolved": "8%"}}}, "density_g_per_cm3": {"mean": 2.42, "standard_error": 0.007}, "atoms_per_nm3": {"mean": 72.54, "standard_error": 0.218}, "mean_coordination": {"mean": 4.183, "standard_error": 0.008}, "formation_energy_ev_per_atom": {"mean": -2.935, "standard_error": 0.01}, "r2scan_gap_ev": {"mean": 4.46, "standard_error": 0.137}, "hse06_gap_ev": {"mean": 5.563, "standard_error": 0.14}, "each_glass_density_g_per_cm3": [2.354, 2.399, 2.423, 2.434, 2.394, 2.443, 2.431, 2.455, 2.403, 2.407, 2.469, 2.393, 2.421, 2.428, 2.456, 2.411], "neighbours": {"Al": {"O": {"number": 4.112, "distance_angstrom": 1.779}}, "Mg": {"O": {"number": 4.7, "distance_angstrom": 2.092}}, "Si": {"O": {"number": 4.002, "distance_angstrom": 1.63}}}, "small_cells": {"asked": 6, "relaxed": 6, "with_hse06": 6, "whose_relaxation_ended_early": 0, "with_crystalline_order": 0}, "run_times": ["a learned potential's quench at 7 K/ps in LAMMPS, 4 melts to a run, 4 runs (400 to 402 atoms): 3,677 to 4,169 s each on 4 vCPUs (AMD EPYC).", "a learned potential's quench of 6 small cells in LAMMPS (81 atoms): 190 s on 4 vCPUs (AMD EPYC).", "r²SCAN relaxation, 6 runs (81 atoms): 25 to 100 s each on 16 vCPUs (Intel Xeon).", "r²SCAN single point, 6 runs (81 atoms): 9 to 18 s each on 16 vCPUs (Intel Xeon).", "HSE06 single point, 6 runs (81 atoms): 23 to 45 s each on 16 vCPUs (Intel Xeon)."]}